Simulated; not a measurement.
{"formula": "Cs2In4O7", "space_group": "P-31m", "property": "refractive index and optical absorption", "method": {"name": "r²SCAN by independent particles, moved to HSE06's gap, without excitons, local fields, phonons or spin–orbit coupling", "program": "dft", "known_error": "In our tests on 54 crystals with direct gaps over 1.2 eV, it missed the refractive index measured below the gap by 3% on average, while Abbe numbers were about a quarter too high, and absorption near the edge was often only half the measured."}, "notes": ["The onsets share the error of HSE06's gap. In our tests on 31 oxides and halides of Zn, Cd, Ga, In, Ge, Sn or Sb, HSE06's gap was nearly always narrower than the measured one, by 0.55 eV on average.", "The remaining notes are on the crystal's structure and ground state.", "The gap of an oxide of Zn, Cd, In or tetravalent Sn in r²SCAN is often half the real one."], "values": {"refractive_index_at_long_wavelengths": 1.96, "electronic_permittivity": 3.85, "refractive_index_at_589_nm": 2.03, "refractive_index_at_589_nm_by_polarisation": {"across c": 2.04, "along c": 2.0}, "birefringence_at_long_wavelengths": 0.041, "birefringence_at_589_nm": 0.041, "abbe_number": 19, "onset_of_direct_absorption_at_1_per_μm_eV": 3.18, "onset_above_band_gap_eV": 0.15, "onset_of_direct_absorption_at_10_per_μm_eV": 3.96, "direct_absorption_at_589_nm_per_μm": 0, "efficiency_of_an_ideal_solar_cell_0.5_μm_thick_by_direct_absorption_percent": 2.7}, "structure": {"cell": {"a": 5.729, "c": 7.468}, "sites": [["Cs", "2c", "1/3", "2/3", 0], ["In", "2d", "1/3", "2/3", 0.5], ["In", "2e", 0, 0, 0.2764], ["O", "1a", 0, 0, 0], ["O", "6k", 0.353, 0, 0.3413]], "relaxed_in": "r²SCAN", "starting_structure": "a calculated one, made by putting other elements into a structure from the Materials Project or the Crystallography Open Database and relaxing it with the learned potential PET-OMat"}, "ground_state": {"method": "r²SCAN", "program": "dft", "energy_above_hull_meV_per_atom": 21, "magnetic_order": "none"}, "notes_on_the_results": {"notes": ["Every transition is moved up by 0.93 eV, which makes the least direct gap 3.12 eV, as in HSE06. The band gap in HSE06 is 3.02 eV, and without phonons nothing is absorbed between the two.", "The transition across r²SCAN's least direct gap, at Γ, is allowed: its Kane energy 2|p|²/m is 2.07 eV, as a mean over polarisations (0.00 across c and 6.2 along c).", "Some polarisation reaches 1 per μm at 3.13 eV, and at 3.35 eV all of them do, a spread of 0.23 eV. By axis, it is first reached at 3.35 eV across c and 3.13 eV along c.", "Up to 10 eV, the mean ε₂, smoothed by 0.1 eV, has peaks of 2.4 at 5.3 eV, 2.5 at 7.1 eV and 3.8 at 8.6 eV.", "Sunlight (AM1.5G) offers 1.7 mA/cm² above the band gap of 3.02 eV, of which a film 500 nm thick on a mirror, with no reflection at its front, absorbs 1.1 by direct transitions. With only the radiative loss of a perfect absorber with that gap, a film's efficiency would be 2.7%."]}, "run_times": {"this_property": ["HSE06 single point with band energies (13 atoms, 48 k-points, bands at 3 k-points): 47 s on 16 vCPUs (Intel Xeon).", "r²SCAN single point with independent-particle optics (13 atoms, 81 k-points, 100 bands, k·p interpolation between the k-points): 28 s on 4 vCPUs (Intel Xeon).", "r²SCAN single point with independent-particle optics (13 atoms, 81 k-points, 1 k-point for the optics, 20 empty bands): 10 s on 4 vCPUs (Intel Xeon).", "Together these used 15 vCPU-minutes."]}}